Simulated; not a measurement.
{"formula": "Sr3BN3", "space_group": "P4/mmm", "property": "point defect", "of": {"defect": "Co on Sr's site", "site": ["Sr", "1a", 0, 0, 0]}, "method": {"name": "HSE06 supercell at one k-point, with the atoms held where r²SCAN left them after a search in PBEsol, and corrected for its size", "program": "VASP 6.6.1, with our DFT code for the band gap and the permittivities, and pydefect 0.10.1 for the correction", "known_error": "Twelve levels of V to Ni in five semiconductors, none an oxide or halide, lay 0.2 eV too near the valence band on average and up to 0.75."}, "notes": ["VASP then ran HSE06 on five of the defect's structures and on the perfect cell, with the atoms held. Those are the states that were stable in r²SCAN or might become so, with any other spin that lay lowest in PBEsol but that neither of the two could hold, and the hybrid hasn't tested any other charge. The valence-band top is the perfect cell's highest level, moved by r²SCAN's step from its k-point to the true top, and the gap of 1.3 eV is HSE06's by our DFT code.", "Only the nearest neighbours are listed, so longer bonds may be left out."], "structure": {"cell": {"a": 3.825, "c": 8.395}, "sites": [["Sr", "1a", 0, 0, 0], ["Sr", "2h", 0.5, 0.5, 0.2858], ["B", "1b", 0, 0, 0.5], ["N", "1c", 0.5, 0.5, 0], ["N", "2g", 0, 0, 0.3392]], "relaxed_in": "r²SCAN", "starting_structure": "a calculated one from the Open Quantum Materials Database"}, "values": {"host_band_gap_eV": 1.33, "stable_charges": [2, 0, -1], "transition_levels": [{"charges": "+2/0", "above_valence_band_eV": 0.06, "below_conduction_band_eV": 1.27}, {"charges": "0/-1", "above_valence_band_eV": 1.16, "below_conduction_band_eV": 0.16}]}, "ground_state": {"method": "r²SCAN", "program": "our DFT code", "energy_above_hull_meV_per_atom": 0, "magnetic_order": "none"}, "notes_on_the_results": {"notes": ["Charges from +3 to −3 were calculated, in a supercell of 56 atoms whose images lie 10.8 Å apart. There, at one mean-value k-point, away from Γ, VASP relaxed 41 defect structures with PBEsol, and then, with r²SCAN, the best at each charge that the defect held. A relaxation stops, often at its first step in the second functional, once it is predicted to gain under 4 meV more in the first or 8 meV in the second, and that gain is counted. One that runs out of steps may have up to 50 meV left. The size correction (after Kumagai and Oba) uses a static permittivity of 17 to 21 by axis. Of two sites it is on the one that is lowest at a charge of +1, by 0.52 eV in PBEsol. Its other charges were started only there, and on another site its levels may differ.", "As the Fermi level rises through the gap, the defect's charge goes from +2 to 0, then −1. (+2/0) lies 0.06 eV above the valence-band top and 1.27 eV below the conduction-band bottom. It takes more than one electron at once (negative U), and there the charge +1 lies 0.47 eV higher. (0/−1) lies 1.16 eV above the valence-band top and 0.16 eV below the conduction-band bottom.", "Counting from the valence-band top, the study from r²SCAN's energies, in the same gap, has (+2/0) at 0.03 eV; (0/−1) at 1.13 eV.", "At a charge of 0, with three unpaired electrons and 86% of the atoms' spin on one Co, it has 2 N at 1.81 Å, where Sr had 6 N at 2.70 to 2.85 Å (of which 4 N are now 3.26 to 3.78 Å away), and lies 1.0 Å off the site. At a charge of +2, with three unpaired electrons and 79% of the atoms' spin on one Co, it has 4 N at 1.92 to 2.08 Å, where Sr had 6 N at 2.70 to 2.85 Å (of which 2 N are now 3.24 Å away), and lies 0.7 Å off the site, and one N atom has moved 2.2 Å off its site, and two N have formed a bond of 1.38 Å. At a charge of −1, with two unpaired electrons and 93% of the atoms' spin on one Co, it has 2 N at 1.84 Å, where Sr had 6 N at 2.70 to 2.85 Å (of which 4 N are now 3.37 to 4.07 Å away), and lies 1.3 Å off the site.", "At a charge of +3 and +2 at least one starting structure didn't settle, or rearranged the whole cell, and is left out. Where Co has a partly filled d or f shell, its levels are less sure, since its structures and spins come from semilocal functionals, and a hybrid too can misplace such a shell. That near the valence-band top, and at so high a charge, (+2/0) may not lie in the gap at all, given the error of the correction for the cell's size.", "The remaining notes are on the crystal's structure and ground state.", "At its size, the gap in r²SCAN is typically 20 to 40% too narrow, by our tests, and can be under half the real one."]}, "run_times": {"this_property": ["Our DFT code, r²SCAN single point (7 atoms, 72 k-points): 6 s on 4 vCPUs (Intel Xeon).", "Our DFT code, HSE06 single point (7 atoms, 128 k-points): 18 s on 16 vCPUs (Intel Xeon).", "Our DFT code, r²SCAN single point with band energies (7 atoms, 144 k-points, bands at 4 k-points): 8 s on 4 vCPUs (Intel Xeon).", "Our DFT code, r²SCAN DFPT Γ-point phonons, permittivity and Born charges with their ground state (7 atoms, 192 k-points, 605-point k-mesh for the density and further k-points of its own for the field's response): 23 s on 16 vCPUs (AMD EPYC).", "pydefect, finite-size charge corrections, 48 runs: 2 to 3 s each on 4 vCPUs, summing to 1.9 min.", "Its runs, timed or not, include those on the perfect crystal, and the semilocal search for the defect's structures."]}}